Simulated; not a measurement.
{"formula": "Ti2Ge3Si", "space_group": "Pmma", "property": "core-level shift in X-ray photoemission", "of": {"line": "Ti 2p", "reference": "titanium, in space group 194"}, "method": {"name": "r²SCAN without spin–orbit coupling, with a core electron lifted to the Fermi level on one atom in a supercell of 96 atoms, and the valence electrons relaxed (ΔSCF). Our own script subtracts the reference crystal's result", "program": "VASP 6.6.1", "known_error": "In our tests on 43 lines of metals it missed the measured shifts by 0.3 eV on average, and Pd's and Pt's in intermetallics were about 0.6 too high."}, "notes": ["The sites of Ti are numbered as the structure lists them, and a value without a site is the mean over its atoms.", "A positive shift is a higher binding energy than the reference's. The initial-state part is from the level's depth in the ground state, and the screening part is positive where the hole is screened less well than in the reference. Satellites, vibrations and surfaces are left out.", "The level's depth is from the crystal's own cell, and the screening part from two runs of the supercell with the same settings, with the hole and without. There the hole's atom is a species of its own, and the others may have softer PAW files.", "The reference was calculated at its measured structure."], "structure": {"cell": {"a": 3.639, "b": 3.61, "c": 14.252}, "sites": [["Ti", "2e", 0.25, 0, 0.1079], ["Ti", "2f", 0.25, 0.5, 0.6076], ["Ge", "2e", 0.25, 0, 0.4379], ["Ge", "2e", 0.25, 0, 0.7497], ["Ge", "2f", 0.25, 0.5, 0.9379], ["Si", "2f", 0.25, 0.5, 0.2499]], "relaxed_in": "r²SCAN", "starting_structure": "an ordered model of a disordered alloy, made by putting other elements into a structure from the Materials Project or the Crystallography Open Database and relaxing it with the learned potential PET-OMat"}, "values": {"binding_energy_from_the_fermi_level_eV": 454.26, "binding_energy_shift_eV": 0.46, "initial_state_part_eV": 0.44, "screening_part_eV": 0.01, "binding_energy_from_the_fermi_level_by_site_eV": {"Ti1": 454.25, "Ti2": 454.26}, "binding_energy_shift_by_site_eV": {"Ti1": 0.45, "Ti2": 0.46}, "initial_state_part_by_site_eV": {"Ti1": 0.44, "Ti2": 0.45}, "screening_part_by_site_eV": {"Ti1": 0.01, "Ti2": 0.01}, "counted_from": "the Fermi level", "reference_counted_from": "the Fermi level"}, "ground_state": {"method": "r²SCAN", "program": "our DFT code", "energy_above_hull_meV_per_atom": 54, "magnetic_order": "none"}, "run_times": {"this_property": ["VASP, r²SCAN ground state with its core levels, 2 runs: 37 s (2 atoms, 6,776 k-points) and 3.2 min (12 atoms, 504 k-points) on 16 vCPUs.", "VASP, r²SCAN ΔSCF core-level binding energy from a ground state and a core-hole run, 3 runs: from 8.3 min (36 atoms, 4×4×4 k-mesh) to 30 min (96 atoms, 3×3×3 k-mesh) on 16 vCPUs, summing to 63 min.", "Together these used 18 vCPU-hours.", "Its runs, timed or not, include those on its reference."]}}